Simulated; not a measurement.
{"series": "Ni(CH3N(CH3)CHCH(CH3)O)*, on the clean faces of conductors", "what_changes": "the face", "about": "These values are gathered from the members' own records, and the series may have further members that aren't given here. A pair of members is compared in the methods that have both. The methods disagree on it if two put it in opposite orders, each by more than any stated margin, and it's otherwise too close to tell if one is within that margin. Signs are counted likewise. A percentage is null where the mean size is within the margin. Agreement between methods doesn't show that they're right.", "quantities": [{"quantity": "the energy of Ni(solid) + 5 CH4(g) + H2O(g) + NH3(g) → Ni(CH3N(CH3)CHCH(CH3)O)* + 7 H2(g), in eV", "methods_and_checks": ["Plane-wave PAW DFT. rev-vdW-DF2 made the structures and vibrations, from starts that learned potentials proposed, and r²SCAN+rVV10, optB88-vdW and RPBE are single points on those structures. optB88-vdW is close kin to rev-vdW-DF2, so their agreement shows little, and RPBE has no dispersion, so it binds large fragments too weakly. A star marks what is adsorbed. Each fragment is alone in its cell on a clean face, where a film that grows is crowded and rough. Energies are electronic, with no zero-point energy unless they say so. Against 9 binding energies of H, O and small molecules on Ru, Rh and Ir, derived from measurements, the mean absolute error was 0.33 eV (29% of the mean size) in rev-vdW-DF2, 0.49 (43%) in r²SCAN+rVV10, 0.33 (29%) in optB88-vdW and 0.29 (25%) in RPBE. In rev-vdW-DF2, all of them were too strong. RPBE's error is mostly that of NH₃ and two alkanes, which it binds too weakly or not at all. In rev-vdW-DF2, 7 differences between them of over 0.2 eV (0.61 on average) were 25% off, and 100% had the right sign. So rev-vdW-DF2 missed our pass mark (0.2 eV and 25%, with differences under 50% off and 85% right in sign). Trends between faces are barely tested. No measured case had a halogen, a precursor or a large ligand, or was on Mo or a compound. In all 26 whole reactions that were checked against tabulated enthalpies (of metal halides, carbonyls and RuO₄), all four methods put the way from the gaseous precursor to the film too far uphill, by a mean 1.6 to 1.9 eV a molecule (47% to 57% of the mean size). Their spread doesn't show this error, and how it's shared among the steps is unknown."], "members": [{"member": "NiSi(111)", "rev-vdW-DF2": 2.37, "r²SCAN+rVV10": 2.68, "optB88-vdW": 2.23, "RPBE": 4.67}, {"member": "NiSi₂(111)", "rev-vdW-DF2": 2.94, "r²SCAN+rVV10": 3.34, "optB88-vdW": 2.81, "RPBE": 5.24}], "agreement": {"margin": 0.05, "all methods but RPBE": {"on_each_member's_sign": {"agree": 2, "disagree": 0}, "on_each_pair's_order": {"agree": 1, "disagree": 0}}, "all methods": {"on_each_member's_sign": {"agree": 2, "disagree": 0}, "on_each_pair's_order": {"agree": 1, "disagree": 0}}, "r²SCAN+rVV10 against rev-vdW-DF2": {"on_each_member's_sign": {"agree": 2, "disagree": 0}, "on_each_pair's_order": {"agree": 1, "disagree": 0}, "mean_difference": 0.355, "mean_absolute_difference_as_percent_of_the_mean_size": 13.4, "mean_absolute_difference_in_changes_between_members_as_percent_of_their_mean_size": 15.8}, "optB88-vdW against rev-vdW-DF2": {"on_each_member's_sign": {"agree": 2, "disagree": 0}, "on_each_pair's_order": {"agree": 1, "disagree": 0}, "mean_difference": -0.135, "mean_absolute_difference_as_percent_of_the_mean_size": 5.1, "mean_absolute_difference_in_changes_between_members_as_percent_of_their_mean_size": 1.8}, "RPBE against rev-vdW-DF2": {"on_each_member's_sign": {"agree": 2, "disagree": 0}, "on_each_pair's_order": {"agree": 1, "disagree": 0}, "mean_difference": 2.3, "mean_absolute_difference_as_percent_of_the_mean_size": 86.6, "mean_absolute_difference_in_changes_between_members_as_percent_of_their_mean_size": 0.0}}}]}